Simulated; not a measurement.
{"formula": "Ta3MnRu4", "space_group": "Pmmm", "property": "magnetic moments under pressure", "method": {"name": "r²SCAN, from cells of slightly less and more volume with the shape and atoms relaxed, at 0 K", "program": "dft", "known_error": "In our tests of r²SCAN on three strongly magnetic metals, the net moment's fall with pressure was within 12% of the measured one in two of them, but three times too small in YFe₂, and in 29 crystals whose d ln m/d ln V was 1 or more, another meta-GGA found no magnetic order in half, and typically differed by a factor of two in the rest."}, "notes": ["The values leave out spin–orbit coupling.", "The remaining notes are on the crystal's structure and ground state.", "r²SCAN can give a metal moments that are too large, or that the real one lacks, and can choose the wrong order."], "caution": "Some of these results are doubtful; see the notes after them.", "structure": {"cell": {"a": 3.196, "b": 4.386, "c": 8.735}, "sites": [["Ta", "1a", 0, 0, 0], ["Ta", "2r", 0, 0.5, 0.2614], ["Mn", "1c", 0, 0, 0.5], ["Ru", "1f", 0.5, 0.5, 0], ["Ru", "1h", 0.5, 0.5, 0.5], ["Ru", "2s", 0.5, 0, 0.2455]], "relaxed_in": "r²SCAN", "starting_structure": "a calculated one from the Alexandria database"}, "values": {"log_moment_slope_with_log_volume": 0.92, "hydrostatic_bulk_modulus_GPa": 246}, "ground_state": {"method": "r²SCAN", "program": "dft", "energy_above_hull_meV_per_atom": 5, "magnetic_order": "ferrimagnetic", "kind_of_order_is_decided_in_this_method": false}, "notes_on_the_results": {"notes": ["With 2% less and more volume (steps of 0.02 in ln V), and the shape and atoms relaxed, in the same magnetic order, the pressure changes by +5.14 and −4.69 GPa, which is a bulk modulus of 246 GPa. Each 1% of volume changes a by 0.27%, b by 0.38% and c by 0.35%.", "The integral of the spin density's size, which is 0.72 μB per atom, changes by −1.78% when squeezed and by +1.89% when stretched, so d ln m/d ln V is 0.92. The net moment changes by −0.022 and +0.017 μB per formula unit.", "Its elastic constants didn't settle whether the structure is mechanically stable, and these results are for it with its symmetry kept."]}, "run_times": {"this_property": ["r²SCAN relaxation in a fixed cell, 6 runs (16 atoms, 352 k-points, spin-polarised): from 74 s (2 steps) to 2.0 min (3 steps) on 16 vCPUs (AMD EPYC), summing to 9.6 min."]}}